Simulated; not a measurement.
{"title": "The residual resistivity of Mo (bcc) with Al on sites of Mo, 3.0 for each 100 of all its sites", "composition, at.%": {"Mo": 97.0, "Al": 3.0}, "the perfect crystal": "Mo (bcc), Im-3m (229)", "series": ["The residual resistivity of Mo (bcc) with Al on sites of Mo", "The residual resistivity of Mo (bcc) with defects, about 3 for each 100 of all the crystal's sites", "The residual resistivity of metals with Al on sites of the host, about 3 for each 100 of all the crystal's sites"], "method": "The Kubo–Greenwood formula, summed by our own script on the levels and velocities of plane-wave PAW DFT in VASP 6.6.1, in r²SCAN, PBEsol and LDA, all on structures that PBEsol relaxed at 400 eV on 2×2×2 k-points. Each method has one self-consistent run on each cell, on 8 other inequivalent k-points, at 400 eV, with a Gaussian smearing of 0.1 eV and the PBE PAW datasets Al and Mo. The runs have no spin, and no moments were tried. A periodic cell conducts perfectly by itself, so each one's conductivity, as a mean over directions, was summed with an added scattering rate η of 0.1 to 0.5 eV (a Lorentzian's half width), and fitted to 1/(ρ + aη) + cη. The result is the cells' mean ρ, and the extrapolation is our own. The atoms are at rest, so it leaves out phonons, as well as grain boundaries, surfaces, spin–orbit coupling and localisation beyond the cell.", "structures found by": "Three supercells of different shapes each had 200 Mo sites. In each, 6 random Mo atoms were replaced by Al. Each cell was shaken and relaxed on the learned potential PET-MAD, and PBEsol then relaxed its atoms and its cell. The disorder is frozen in, and wasn't annealed. We didn't calculate whether the crystal would hold so much, or would hold it in this form, so a real film may instead have other defects, clusters or a second phase.", "our tests": "We compared about 680 of our results with about 3 defects for each 100 sites, in PBEsol, with the dilute limit by another method and program, which they needn't match exactly. In hosts with ample carriers, about 530 defects with no spin gave a median of 0.99 times that limit, with four fifths between 0.78 and 1.22 times, and all between 0.3 and 2.5. Another 70 weak scatterers, whose limit is under 5 µΩ·cm, gave 0.8 to 2.3 times, and 34 that were run with spin 0.2 to 1.9. In semimetals and other hosts with few carriers, 46 gave 0.1 to 3.3 times. That leaves out the cases that we call unresolved and ten whose guests lay in another place, and no larger amount was compared. The functionals share these errors, so their spread is no bound on them.", "lab check": "This method narrowly passed its lab check on crystals. r²SCAN (or PBEsol, for three with moments) was off by a factor of 1.32 on average, where our limit for passing is 1.35, against the measured residual resistivities of 21 crystals with 2 to 26% of vacancies or solutes. It gave 0.6 to 1.3 times the measured value, but 3.5 times for one nitride whose perfect crystal is unstable. It put in the right order all ten pairs that differ only in amount, and whose measured values differ by over 20%. None had interstitials or exchanged atoms, and none was of NiAl, TiN, Ru, Mo, Rh or Ir.", "results": {"r²SCAN": {"the residual resistivity, in µΩ·cm": 17.8, "the same from each cell alone, µΩ·cm": [19.9, 16.6, 17.0], "the same from η of 0.2 to 0.6 eV, µΩ·cm": 19.4, "the same for the perfect crystal, which should give zero, µΩ·cm": 0.1, "states at the Fermi level, per eV and atom": 0.52, "the perfect crystal's states there": 0.52}, "PBEsol": {"the residual resistivity, in µΩ·cm": 17.5, "the same from each cell alone, µΩ·cm": [20.1, 15.8, 16.4], "the same from η of 0.2 to 0.6 eV, µΩ·cm": 19.0, "the same for the perfect crystal, which should give zero, µΩ·cm": 0.1, "states at the Fermi level, per eV and atom": 0.55, "the perfect crystal's states there": 0.57}, "LDA": {"the residual resistivity, in µΩ·cm": 17.4, "the same from each cell alone, µΩ·cm": [20.4, 15.3, 16.4], "the same from η of 0.2 to 0.6 eV, µΩ·cm": 19.0, "the same for the perfect crystal, which should give zero, µΩ·cm": 0.1, "states at the Fermi level, per eV and atom": 0.56, "the perfect crystal's states there": 0.57}}, "the methods' range, as % of their mean": 2, "the resistivity over the number of defects for each 100 of all the sites, µΩ·cm": {"r²SCAN": 5.9, "PBEsol": 5.8, "LDA": 5.8}, "each element's rough share of the states at the Fermi level within the atoms' spheres, in r²SCAN, %": {"Mo": 100, "Al": 0}, "the relaxed cells, in PBEsol": {"density, g/cm³": 10.3, "the perfect crystal's density, g/cm³": 10.5, "swelling over the perfect crystal with as many sites, % by volume (unsure by 0.5 points or more)": -0.2, "the largest principal strain of any cell against the perfect crystal, at equal volumes, % (unsure by up to 2 points)": 0.1, "rms move of the atoms from their sites, Å": 0.02, "shortest and typical distance from an atom of the first element to the nearest of the second, Å": {"Al–Al": [2.74, 5.3], "Al–Mo": [2.71, 2.72], "Mo–Mo": [2.64, 2.68]}}, "the first cell": {"vectors, Å": [[-3.119, -6.239, -12.479], [3.124, -12.474, 6.237], [-14.05, -1.556, 4.681]], "atoms, Å": [["Al", -7.81, -10.92, -4.68], ["Al", -9.36, -15.59, 0.0], ["Al", -4.68, -10.91, 1.56], ["Al", -12.49, -6.23, 3.12], ["Al", -9.37, -3.12, 3.13], ["Al", -7.8, -1.54, 1.55], ["Mo", -9.39, -18.73, -3.11], ["Mo", -7.8, -17.18, -4.7], ["Mo", -6.25, -15.6, -6.23], ["Mo", -6.23, -18.69, -3.11], ["Mo", -4.68, -17.15, -4.68], ["Mo", -3.13, -15.6, -6.24], ["Mo", -1.57, -14.03, -7.8], ["Mo", -1.55, -17.16, -4.68], ["Mo", -14.04, -14.03, -4.68], ["Mo", -12.49, -12.47, -6.23], ["Mo", -14.04, -17.15, -1.56], ["Mo", -12.49, -15.59, -3.13], ["Mo", -10.93, -14.04, -4.69], ["Mo", -9.38, -12.49, -6.26], ["Mo", -7.8, -10.91, -7.76], ["Mo", -6.25, -9.36, -9.36], ["Mo", -4.69, -7.81, -10.92], ["Mo", -12.48, -18.72, 0.0], ["Mo", -10.94, -17.16, -1.58], ["Mo", -9.36, -15.6, -3.08], ["Mo", -7.8, -14.01, -4.68], ["Mo", -6.23, -12.5, -6.25], ["Mo", -4.68, -10.92, -7.81], ["Mo", -3.12, -9.36, -9.36], ["Mo", -7.78, -17.16, -1.58], ["Mo", -6.25, -15.59, -3.12], ["Mo", -4.68, -14.04, -4.69], ["Mo", -3.11, -12.48, -6.23], ["Mo", -1.55, -10.91, -7.82], ["Mo", -4.68, -17.15, -1.56], ["Mo", -3.13, -15.59, -3.12], ["Mo", -1.55, -14.03, -4.68], ["Mo", 0.0, -15.59, -3.12], ["Mo", -15.61, -9.35, -6.23], ["Mo", -14.06, -7.79, -7.78], ["Mo", -14.03, -10.91, -4.68], ["Mo", -12.49, -9.34, -6.28], ["Mo", -10.9, -7.78, -7.82], ["Mo", -14.04, -14.03, -1.56], ["Mo", -12.49, -12.48, -3.12], ["Mo", -10.88, -10.92, -4.67], ["Mo", -9.39, -9.33, -6.25], ["Mo", -7.8, -7.79, -7.8], ["Mo", -6.24, -6.24, -9.35], ["Mo", -12.45, -15.6, 0.0], ["Mo", -10.93, -14.02, -1.58], ["Mo", -9.38, -12.49, -3.11], ["Mo", -6.23, -9.34, -6.26], ["Mo", -4.69, -7.8, -7.8], ["Mo", -3.11, -6.24, -9.37], ["Mo", -10.94, -17.17, 1.57], ["Mo", -7.78, -14.02, -1.57], ["Mo", -6.22, -12.49, -3.1], ["Mo", -4.72, -10.91, -4.67], ["Mo", -3.12, -9.36, -6.24], ["Mo", -1.56, -7.79, -7.79], ["Mo", -7.78, -17.17, 1.58], ["Mo", -6.28, -15.6, 0.0], ["Mo", -4.68, -14.04, -1.57], ["Mo", -3.12, -12.47, -3.12], ["Mo", -1.57, -10.91, -4.68], ["Mo", -3.13, -15.6, 0.0], ["Mo", -1.56, -14.03, -1.56], ["Mo", 0.0, -12.47, -3.12], ["Mo", 0.01, -15.59, 0.0], ["Mo", -14.04, -7.8, -4.68], ["Mo", -12.49, -6.2, -6.23], ["Mo", -14.04, -10.92, -1.56], ["Mo", -12.49, -9.36, -3.14], ["Mo", -10.93, -7.8, -4.69], ["Mo", -9.37, -6.24, -6.24], ["Mo", -12.49, -12.47, 0.0], ["Mo", -10.92, -10.91, -1.55], ["Mo", -9.38, -9.33, -3.1], ["Mo", -7.8, -7.83, -4.68], ["Mo", -6.26, -6.24, -6.24], ["Mo", -4.69, -4.68, -7.8], ["Mo", -12.49, -15.58, 3.13], ["Mo", -10.94, -14.01, 1.57], ["Mo", -9.37, -12.51, 0.01], ["Mo", -7.8, -10.92, -1.61], ["Mo", -6.22, -9.35, -3.11], ["Mo", -4.67, -7.79, -4.68], ["Mo", -3.13, -6.25, -6.24], ["Mo", -9.36, -15.59, 3.08], ["Mo", -7.79, -14.02, 1.58], ["Mo", -6.26, -12.49, -0.01], ["Mo", -4.68, -10.92, -1.51], ["Mo", -3.11, -9.36, -3.12], ["Mo", -1.56, -7.8, -4.67], ["Mo", -6.24, -15.59, 3.13], ["Mo", -4.68, -13.99, 1.57], ["Mo", -3.11, -12.49, -0.02], ["Mo", -1.55, -10.92, -1.57], ["Mo", -14.04, -10.92, 1.56], ["Mo", -1.55, -14.04, 1.56], ["Mo", 0.01, -12.47, -0.01], ["Mo", 1.56, -14.03, 1.56], ["Mo", -15.61, -6.23, -3.13], ["Mo", -14.04, -7.8, -1.57], ["Mo", -12.49, -6.24, -3.1], ["Mo", -12.48, -9.35, -0.01], ["Mo", -10.92, -7.79, -1.56], ["Mo", -9.37, -6.23, -3.13], ["Mo", -7.8, -4.67, -4.68], ["Mo", -12.48, -12.46, 3.12], ["Mo", -10.91, -10.91, 1.56], ["Mo", -9.37, -9.37, 0.0], ["Mo", -7.8, -7.79, -1.55], ["Mo", -6.25, -6.23, -3.11], ["Mo", -4.68, -4.67, -4.67], ["Mo", -10.91, -14.03, 4.68], ["Mo", -9.36, -12.46, 3.13], ["Mo", -7.76, -10.91, 1.55], ["Mo", -6.27, -9.33, -0.01], ["Mo", -4.68, -7.79, -1.57], ["Mo", -3.13, -6.24, -3.12], ["Mo", -1.56, -4.68, -4.69], ["Mo", -9.38, -15.59, 6.22], ["Mo", -7.8, -14.03, 4.67], ["Mo", -6.26, -12.49, 3.13], ["Mo", -3.11, -9.33, -0.02], ["Mo", -1.57, -7.81, -1.56], ["Mo", -4.68, -14.03, 4.72], ["Mo", -3.11, -12.5, 3.13], ["Mo", -1.6, -10.91, 1.56], ["Mo", 0.0, -9.35, 0.0], ["Mo", -1.55, -14.03, 4.67], ["Mo", 0.0, -12.48, 3.12], ["Mo", 1.56, -10.92, 1.55], ["Mo", -14.03, -4.68, -1.56], ["Mo", -14.06, -7.81, 1.54], ["Mo", -12.48, -6.23, 0.05], ["Mo", -10.92, -4.67, -1.56], ["Mo", -12.49, -9.32, 3.12], ["Mo", -10.9, -7.81, 1.54], ["Mo", -9.36, -6.25, -0.01], ["Mo", -7.81, -4.68, -1.57], ["Mo", -6.25, -3.12, -3.12], ["Mo", -10.92, -10.92, 4.67], ["Mo", -9.37, -9.34, 3.11], ["Mo", -7.8, -7.78, 1.57], ["Mo", -6.25, -6.23, 0.0], ["Mo", -4.68, -4.67, -1.55], ["Mo", -3.13, -3.12, -3.12], ["Mo", -10.92, -14.03, 7.79], ["Mo", -9.37, -12.47, 6.25], ["Mo", -7.8, -10.91, 4.68], ["Mo", -6.27, -9.34, 3.14], ["Mo", -4.68, -7.83, 1.55], ["Mo", -3.13, -6.23, 0.01], ["Mo", -1.52, -4.68, -1.56], ["Mo", -7.79, -14.01, 7.78], ["Mo", -6.25, -12.45, 6.22], ["Mo", -4.68, -10.9, 4.63], ["Mo", -3.1, -9.34, 3.14], ["Mo", -1.56, -7.79, 1.56], ["Mo", -0.02, -6.25, 0.02], ["Mo", -3.1, -12.45, 6.22], ["Mo", -1.55, -10.91, 4.69], ["Mo", 0.01, -9.36, 3.11], ["Mo", 0.01, -12.48, 6.24], ["Mo", 1.56, -10.92, 4.68], ["Mo", -14.07, -4.66, 1.54], ["Mo", -10.93, -4.67, 1.53], ["Mo", -9.39, -3.14, 0.01], ["Mo", -12.49, -9.35, 6.24], ["Mo", -10.9, -7.81, 4.7], ["Mo", -9.4, -6.19, 3.12], ["Mo", -7.78, -4.66, 1.54], ["Mo", -6.23, -3.13, -0.02], ["Mo", -10.91, -10.91, 7.8], ["Mo", -9.36, -9.35, 6.24], ["Mo", -7.79, -7.8, 4.68], ["Mo", -6.26, -6.24, 3.11], ["Mo", -4.67, -4.7, 1.58], ["Mo", -3.12, -3.12, 0.0], ["Mo", -1.55, -1.55, -1.56], ["Mo", -9.37, -12.48, 9.36], ["Mo", -7.79, -10.91, 7.8], ["Mo", -6.24, -9.35, 6.26], ["Mo", -4.68, -7.78, 4.68], ["Mo", -3.13, -6.23, 3.12], ["Mo", -1.56, -4.68, 1.56], ["Mo", -0.02, -3.1, 0.02], ["Mo", -1.56, -7.8, 4.68], ["Mo", -0.01, -6.24, 3.13], ["Mo", -12.45, -3.16, 3.12], ["Mo", -12.49, -6.23, 6.2], ["Mo", -10.93, -4.68, 4.72], ["Mo", -7.79, -4.7, 4.7], ["Mo", -6.26, -3.13, 3.13], ["Mo", -4.72, -1.56, 1.55], ["Mo", -10.92, -14.03, 10.91]]}, "run_times": ["relaxations with the learned potential PET-MAD, and not DFT, 4 runs (200 atoms): 38 to 41 s each on 4 vCPUs (AMD EPYC).", "PBEsol relaxation, in VASP, 8 runs (200 atoms): 347 to 1,662 s each on 32 vCPUs (AMD EPYC, Intel Xeon).", "r²SCAN single point with optical matrix elements, in VASP, 6 runs (200 atoms): 2,181 to 5,776 s each on 32 vCPUs (AMD EPYC, Intel Xeon).", "PBEsol single point with optical matrix elements, in VASP, 6 runs (200 atoms): 1,168 to 2,995 s each on 32 vCPUs (AMD EPYC).", "LDA single point with optical matrix elements, in VASP, 6 runs (200 atoms): 1,130 to 2,684 s each on 32 vCPUs (AMD EPYC)."]}